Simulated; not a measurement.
{"formula": "Zr2Si", "space_group": "P-62m", "property": "orbital make-up of the electronic states", "method": {"name": "r²SCAN, with Löwdin's projections of the states", "program": "our DFT code", "known_error": "In our tests on 61 crystals, our DFT code and VASP agreed within 0.05 eV on a centre and 1 point on a share nine times in ten, but another choice of orbitals often changes a share by 10 to 60% of itself, and typically moves a centre by 0.1 eV, or by 0.3 for an early metal's d and 0.7 for a metal's p."}, "notes": ["Our DFT code projects the states on free atoms' orbitals, made orthogonal by Löwdin's method, and our own script averages over energy, so counts and shares are approximate.", "A shell's centre is the mean energy of the middle 80% of its filled states, over all its element's atoms, and its marks are the means around their 10% and 90% points. Its count includes its share of the bonds, so a formally empty shell has one too.", "Energies are from the Fermi level, and states are counted down to −17 eV. A shell may have gaps between its marks, so its centre is a mean and needn't be a level. Weight in a distant band can pull a mark far out, and the centre too.", "Densities of states are of both spins, and are converged to about 5%, except beside narrow peaks and in dips. Those at the Fermi level are averaged over about 0.1 eV, so beside a steep edge they take in its tail.", "The rest of the states lies in shells that aren't named, such as most elements' outer s, or in no orbital, as between the atoms. Most metals' empty p shells aren't projected on, so their neighbours' counts and shares take in part of that weight."], "structure": {"cell": {"a": 7.379, "c": 3.785}, "sites": [["Zr", "3f", 0.4051, 0, 0], ["Zr", "3g", 0.7441, 0, 0.5], ["Si", "1a", 0, 0, 0], ["Si", "2d", "1/3", "2/3", 0.5]], "relaxed_in": "r²SCAN", "starting_structure": "a calculated one from the Alexandria database"}, "values": {"filled_shells": {"Zr 4d": {"electrons_per_atom": 3.1, "centre_eV": -1.5, "lower_mark_eV": -4.7, "upper_mark_eV": -0.2}, "Si 3p": {"electrons_per_atom": 3.1, "centre_eV": -2.53, "lower_mark_eV": -4.0, "upper_mark_eV": -1.1}}, "states_at_the_fermi_level_per_eV_per_atom": 0.56, "mean_states_per_eV_per_atom_in_ranges_from_the_fermi_level": {"−1.5 to 0 eV": 0.95, "−0.3 to 0 eV": 1.14, "0 to 0.3 eV": 0.35, "0 to 1.5 eV": 0.63}, "shares_at_the_fermi_level_percent": {"Zr 4d": 84, "Si 3p": 8, "the rest": 8}, "states_at_the_fermi_level_per_eV_per_atom_of_its_element": {"Zr 4d": 0.7, "Si 3p": 0.13}}, "ground_state": {"method": "r²SCAN", "program": "our DFT code", "energy_above_hull_meV_per_atom": 56, "magnetic_order": "none"}, "notes_on_the_results": {"notes": ["Within 1.5 eV of the Fermi level the density of states, per eV and atom and averaged over about 0.1 eV, is highest (1.48) at −0.80 eV. It stays above half of that from −1.08 to −0.03 eV. Within 1.5 eV of the Fermi level it is lowest (0.23) at −1.30 eV.", "The remaining notes are on the crystal's structure and ground state.", "The crystal lies 56 meV per atom above another structure of this formula, a measured one (COD 2310931) in space group I4/mcm."]}, "run_times": {"this_property": ["Our DFT code, r²SCAN single point with density of states (9 atoms, 324 k-points, 2,057-point k-mesh for the density of states): 21 s on 16 vCPUs (AMD EPYC)."]}}